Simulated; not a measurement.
{"material": "Im-3m Cr(100) on 6H SiC(10-10)", "family": "metals on semiconductors and insulators", "design": {"substrate": "SiC 6H", "film": "Cr", "fit": 1}, "method": "One abrupt interface between two stoichiometric slabs in vacuum, at 0 K, with the film strained to the substrate. Indices are on the axes of each space group's standard setting. Each crystal was relaxed beforehand in r²SCAN+rVV10 in VASP. The learned potential PET-MAD ranked its faces and endings, and with D3 chose the arrangement, and but for magnetic metals and some other magnets set the film's thinning and inner displacements and each slab's far face, which DFT holds as they are. r²SCAN+rVV10 in our DFT code (PAW, 480 eV, dipole correction) relaxed up to 6 Å on each side of the interface, and the same atoms of each slab alone, for up to three pairs of endings. The values are those of the pair with the highest work of separation less the cost of its two cuts, which is the potential's less what the bare slabs gain in DFT. Band edges are those of the unstrained bulk crystals in HSE06, plus any spin–orbit shift from r²SCAN in VASP, lined up by the atoms' potentials in each slab's middle, and followed to the interface along any field there.", "check_against_measurements": {"summary": "The barriers were compared with published measurements on 249 pairs, whatever face was measured and with a pair's two barriers related by its measured gap, and were 0.45 eV off for electrons and 0.53 for holes (root mean square), with the largest misses on wide gaps. Their differences between two substrates under one metal beat predicting none, though for electrons only narrowly without the gaps of over 5 eV, but those between two metals on one substrate didn't: they were 0.44 eV off against 0.38, though 70% of those measured at 0.2 eV or more had the right sign. The works were compared with those of 62 pairs, mostly from liquid drops on ceramics or glass and then raised by 28% (the median by which the solid metals' calculated surface energies exceed their liquids' measured surface tensions), and were 0.76 J/m² too high on average, most of all on nitrides, SiC and diamond, and their differences were worse than predicting none (1.04 against 0.54 J/m²). The dipole is unchecked. Where two metals' barriers were calculated to differ by 0.65 eV or more, the measured difference was typically a third of that, so a ranking of metals is the calculation's, and may not hold in real contacts. The 25 electron barriers that were calculated at 0.6 eV or less, with 1.5 eV or more for holes, were 0.5 eV too low on average. About a fifth of the library was added after this comparison: most of its magnets, ordered alloys and semimetals, every crystal of over 24 atoms, and those with Pr, Nd or a noble gas. Eleven electron barriers with those metals, seven of them Cr's, were then 0.77 eV off, or 0.43 without Cr on BN, which was 2.2 eV too low. Three more were stopped unfinished.", "properties": {"electron barrier": {"bar": "missed, with an error in a change of substrate of 0.63 eV, against a bar of 0.40 and 1.31 for predicting no change", "least_change_taken_as_resolved": "0.65 eV"}, "hole barrier": {"bar": "missed, with an error in a change of substrate of 0.80 eV, against a bar of 0.40 and 1.71 for predicting no change", "least_change_taken_as_resolved": "0.8 eV"}}, "failed": {"a barrier's change between two metals on one substrate": "an error of 0.44 eV, against a bar of 0.40 and 0.38 for predicting no change", "work of separation": "an error in a change of 1.04 J/m², against a bar of 0.45 and 0.54 for predicting no change"}}, "known_limit": "Against measurements of liquid metals on crystals with a gap, this method's works of separation did worse than predicting no change. They are those of ideal, clean faces, and can be many times the measured ones, above all on diamond, SiC and nitrides.", "warnings": ["r²SCAN makes chromium's moments several times too large, and its real order is a spin-density wave, so these values needn't be real chromium's.", "Chromium's calculated lattice constant is 2.3% over the measured one, so the strains aren't real chromium's.", "Nothing tests how far the two crystals would react in time, or whether this interface could be grown. Other faces, endings or oxygen contents can give very different values."], "caution": "Some of these results are doubtful; see the notes after them.", "substrate": {"formula": "SiC", "space_group": "P6_3mc (6H)", "lattice_lengths_A": [3.074, 3.074, 15.086], "face": "(10-10)", "cells_in_the_ending": 1, "outer_planes_before_relaxing": "SiC, Si₂C₂ at 0.9 Å, Si₂C₂ at 1.8 Å, Si₂C₂ at 2.7 Å (the cut goes through a plane of Si₂C₂, and leaves it partly filled, with SiC)", "on_the_relaxed_bare_face": "each element's outermost atom lies at a depth of 0.0 Å for C and 0.0 Å for Si", "hse06_gap_eV": 2.91, "r2scan_rvv10_gap_without_spin_orbit_coupling_eV": 2.36, "spin_orbit_coupling_included": false, "bare_ionisation_energy_eV": 6.39, "bare_electron_affinity_eV": 3.47}, "film": {"formula": "Cr", "space_group": "Im-3m", "lattice_lengths_A": [2.951, 2.951, 2.951], "face": "(100)", "cells_in_the_ending": 1, "outer_planes_before_relaxing": "Cr, Cr at 1.5 Å, Cr at 3.0 Å", "space_group_note": "The group is that without the spins. The cell was relaxed in a magnetic order of lower symmetry.", "note": "The lattice lengths are the unstrained crystal's, and the bare levels the strained film's.", "bare_work_function_eV": 3.79}, "fit": "5 cells of Cr(100) on 1 of SiC(10-10), with [010] along [1-210], in 46.4 Å² and 124 atoms; the film is strained by +4.2% and +2.2% in the plane and −3.5% along its normal", "values": {"electron_barrier_eV": 1.51, "hole_barrier_eV": 1.4, "shortest_distance_across_A": 2.06}, "standard_errors": {}, "definitions": {"electron_barrier_eV": "The substrate's conduction edge less the Fermi level.", "hole_barrier_eV": "The Fermi level less the substrate's valence edge.", "shortest_distance_across_A": "The shortest distance between an atom of the substrate and one of the film."}, "search": ["the learned potential PET-MAD, with D3's dispersion, relaxed 30 placings of 3 pairs of endings, and has a work of separation of 4.31 J/m² for this one", "SiC ends, before relaxing and in one cell of its face, in SiC, Si₂C₂ at 0.9 Å, Si₂C₂ at 1.8 Å, Si₂C₂ at 2.7 Å (the cut goes through a plane of Si₂C₂, and leaves it partly filled, with SiC)", "Cr ends, before relaxing and in one cell of its face, in Cr, Cr at 1.5 Å, Cr at 3.0 Å", "the potential has no spin, and was given V in place of Cr", "in the search, magnetic Cr kept its bulk's structure throughout"], "bonding": "shortest distance across 2.06 Å (Cr–C, the film's atom first); contacts within 1.17 times their covalent radii and 0.7 Å of both atoms' shortest: Cr–C 10.8 per nm² at 2.06–2.36 Å, Cr–Si 17.2 per nm² at 2.46–2.73 Å", "magnetism": ["bulk Cr is antiferromagnetic, with 2.7 µB on Cr, which came lowest from 3 collinear starts in VASP's r²SCAN before it was relaxed, by 293 meV for each magnetic atom; longer and non-collinear orders weren't tried, and the real crystal's may differ", "in our DFT code's spheres, which differ from VASP's, its magnetic atoms nearest the interface have 2.2 to 3.3 µB on Cr, against 3.4 µB on Cr at the bare face; inside the slab they have 2.7 µB on Cr", "Cr's cells are counted as magnetic ones, and its slab's moments needn't cancel", "with spins started as in the bulk, the joined cell has −2.1 µB, and its parts 0.0"], "moments_of_the_structures_atoms_bohr_magnetons": [0.0, -0.01, 0.13, 0.0, 0.02, -0.4, 0.01, 0.08, -0.27, 0.07, 0.01, 0.0, 0.03, -0.03, 0.02, 0.0, 0.0, -0.11, -0.0, 0.01, -0.04, 0.02, 0.0, -0.0, 0.01, -0.01, 0.0, 0.0, -0.0, -0.02, -0.0, 0.0, -0.01, 0.0, 0.0, -0.0, 0.0, -0.0, 0.0, 0.0, -0.0, -0.0, -0.0, 0.0, -0.0, 0.0, -0.0, -0.0, -0.0, 0.0, 0.0, 0.0, -0.0, 0.0, 0.0, -0.0, -0.0, -0.0, -0.0, 0.0, -0.0, 0.0, 0.0, 0.0, -0.01, 0.0, 0.01, -0.0, 0.01, -0.0, 0.0, -0.0, -0.01, 0.02, 0.01, -0.01, -0.06, 0.05, -0.02, 0.0, 0.05, -0.02, -0.0, -0.06, -3.37, 2.75, -2.59, 2.67, -2.7, 2.64, -2.6, 2.55, -3.37, 2.75, -2.57, 2.67, -2.66, 2.7, -2.6, 2.25, -3.38, 2.75, -2.59, 2.69, -2.74, 2.7, -2.7, 2.26, -3.38, 2.75, -2.58, 2.73, -2.78, 2.83, -2.99, 3.29, -3.38, 2.75, -2.59, 2.72, -2.72, 2.82, -2.85, 3.32], "structure": {"cell_A": [[3.074, 0.0, 0.0], [0.0, 15.086, 0.0], [0.0, 0.0, 43.2]], "symbols": "Si C Si Si C C Si Si C C Si Si C C Si Si C C Si Si C C Si Si C C Si Si C C Si Si C C Si Si C C Si Si C C Si Si C C Si Si C C Si Si C C Si Si C C Si Si C C Si Si C C Si Si C C Si Si C C Si Si C C Si Si C C Si C Cr Cr Cr Cr Cr Cr Cr Cr Cr Cr Cr Cr Cr Cr Cr Cr Cr Cr Cr Cr Cr Cr Cr Cr Cr Cr Cr Cr Cr Cr Cr Cr Cr Cr Cr Cr Cr Cr Cr Cr", "substrate_atoms": 84, "positions_from_the_learned_potential_A": [[1.54, 0.1, 6.92], [1.54, 1.81, 6.85], [3.07, 12.49, 7.6], [0.0, 2.55, 7.49], [0.0, 14.34, 7.5], [3.07, 4.35, 7.72], [1.54, 5.1, 8.34], [1.53, 10.03, 8.61], [1.53, 6.9, 8.59], [1.54, 11.89, 8.47], [0.0, 0.03, 9.38], [3.07, 7.5, 9.31], [3.07, 9.42, 9.38], [0.0, 1.88, 9.37], [1.54, 12.57, 10.27], [1.54, 2.53, 10.23], [1.54, 14.43, 10.22], [1.54, 4.4, 10.25], [3.07, 5.03, 11.11], [3.07, 10.05, 11.18], [3.07, 6.92, 11.16], [3.07, 11.93, 11.13], [1.54, 0.02, 12.03], [1.54, 7.52, 12.02], [1.54, 9.43, 12.02], [1.54, 1.89, 12.02], [3.07, 12.57, 12.91], [3.07, 2.52, 12.91], [3.07, 14.46, 12.91], [3.07, 4.41, 12.91], [1.54, 5.03, 13.8], [1.54, 10.06, 13.8], [1.54, 6.92, 13.8], [1.54, 11.95, 13.8], [0.0, 0.0, 14.68], [0.0, 7.55, 14.68], [0.0, 9.44, 14.68], [0.0, 1.9, 14.68], [1.54, 12.57, 15.57], [1.54, 2.52, 15.57], [1.54, 14.46, 15.57], [1.54, 4.41, 15.57], [0.0, 5.03, 16.46], [0.0, 10.06, 16.46], [0.0, 6.92, 16.46], [0.0, 11.95, 16.46], [1.54, 0.0, 17.35], [1.54, 7.55, 17.35], [1.54, 9.44, 17.35], [1.54, 1.9, 17.35], [3.07, 12.57, 18.23], [3.07, 2.52, 18.23], [3.07, 14.46, 18.23], [3.07, 4.41, 18.23], [1.54, 5.03, 19.12], [1.54, 10.06, 19.12], [1.54, 6.92, 19.12], [1.54, 11.95, 19.12], [3.07, 15.06, 20.05], [3.07, 7.55, 19.99], [3.07, 9.44, 20.01], [0.0, 1.88, 20.01], [1.54, 12.57, 20.92], [1.54, 2.48, 20.91], [1.54, 14.45, 20.95], [1.54, 4.38, 20.84], [0.0, 5.0, 21.67], [3.07, 10.08, 21.79], [0.0, 6.89, 21.75], [3.07, 11.95, 21.81], [1.54, 15.06, 22.82], [1.54, 7.49, 22.63], [1.54, 9.39, 22.68], [1.54, 1.84, 22.69], [3.07, 12.66, 23.62], [0.0, 2.45, 23.58], [3.07, 14.49, 23.68], [0.0, 4.31, 23.35], [1.54, 4.73, 24.25], [1.53, 10.17, 24.37], [1.54, 6.78, 24.36], [1.53, 12.01, 24.41], [0.0, 7.05, 25.34], [3.07, 9.93, 25.6], [0.0, 10.12, 36.35], [1.54, 11.63, 34.93], [0.0, 10.12, 33.51], [1.54, 11.63, 32.08], [0.0, 10.12, 30.66], [1.54, 11.63, 29.24], [0.0, 10.12, 27.81], [1.54, 11.63, 26.39], [0.0, 7.1, 36.35], [1.54, 8.61, 34.93], [0.0, 7.1, 33.51], [1.54, 8.61, 32.08], [0.0, 7.1, 30.66], [1.54, 8.61, 29.24], [0.0, 7.1, 27.81], [1.54, 8.61, 26.39], [0.0, 4.08, 36.35], [1.54, 5.59, 34.93], [0.0, 4.08, 33.51], [1.54, 5.59, 32.08], [0.0, 4.08, 30.66], [1.54, 5.59, 29.24], [0.0, 4.08, 27.81], [1.54, 5.59, 26.39], [0.0, 1.07, 36.35], [1.54, 2.57, 34.93], [0.0, 1.07, 33.51], [1.54, 2.57, 32.08], [0.0, 1.07, 30.66], [1.54, 2.57, 29.24], [0.0, 1.07, 27.81], [1.54, 2.57, 26.39], [0.0, 13.13, 36.35], [1.54, 14.64, 34.93], [0.0, 13.13, 33.51], [1.54, 14.64, 32.08], [0.0, 13.13, 30.66], [1.54, 14.64, 29.24], [0.0, 13.13, 27.81], [1.54, 14.64, 26.39]], "relaxed_positions_A": [[1.54, 0.1, 6.92], [1.54, 1.81, 6.85], [3.07, 12.49, 7.6], [0.0, 2.55, 7.49], [0.0, 14.34, 7.5], [3.07, 4.35, 7.72], [1.54, 5.1, 8.34], [1.53, 10.03, 8.61], [1.53, 6.9, 8.59], [1.54, 11.89, 8.47], [0.0, 0.03, 9.38], [3.07, 7.5, 9.31], [3.07, 9.42, 9.38], [0.0, 1.88, 9.37], [1.54, 12.57, 10.27], [1.54, 2.53, 10.23], [1.54, 14.43, 10.22], [1.54, 4.4, 10.25], [3.07, 5.03, 11.11], [3.07, 10.05, 11.18], [3.07, 6.92, 11.16], [3.07, 11.93, 11.13], [1.54, 0.02, 12.03], [1.54, 7.52, 12.02], [1.54, 9.43, 12.02], [1.54, 1.89, 12.02], [3.07, 12.57, 12.91], [3.07, 2.52, 12.91], [3.07, 14.46, 12.91], [3.07, 4.41, 12.91], [1.54, 5.03, 13.8], [1.54, 10.06, 13.8], [1.54, 6.92, 13.8], [1.54, 11.95, 13.8], [0.0, 0.0, 14.68], [0.0, 7.55, 14.68], [0.0, 9.44, 14.68], [0.0, 1.9, 14.68], [1.54, 12.57, 15.57], [1.54, 2.52, 15.57], [1.54, 14.46, 15.57], [1.54, 4.41, 15.57], [0.0, 5.03, 16.46], [0.0, 10.06, 16.46], [0.0, 6.92, 16.46], [0.0, 11.95, 16.46], [1.54, 0.0, 17.35], [1.54, 7.55, 17.35], [1.54, 9.44, 17.35], [1.54, 1.9, 17.35], [3.07, 12.57, 18.23], [3.07, 2.52, 18.23], [3.07, 14.46, 18.23], [3.07, 4.41, 18.23], [1.54, 5.03, 19.12], [1.54, 10.06, 19.12], [1.54, 6.92, 19.12], [1.54, 11.95, 19.12], [3.06, 15.07, 20.05], [3.08, 7.55, 19.99], [3.07, 9.43, 19.98], [-0.01, 1.88, 20.03], [1.53, 12.57, 20.92], [1.53, 2.49, 20.93], [1.52, 14.46, 20.95], [1.54, 4.38, 20.87], [0.0, 5.0, 21.72], [3.08, 10.07, 21.74], [0.01, 6.88, 21.76], [3.07, 11.94, 21.8], [1.51, 15.06, 22.79], [1.54, 7.51, 22.61], [1.54, 9.39, 22.59], [1.52, 1.87, 22.75], [3.07, 12.61, 23.63], [-0.02, 2.5, 23.64], [3.04, 14.48, 23.7], [0.0, 4.38, 23.47], [1.54, 4.9, 24.36], [1.54, 10.14, 24.28], [1.55, 6.81, 24.4], [1.54, 11.94, 24.41], [0.02, 7.55, 25.19], [3.09, 9.39, 25.15], [0.06, 10.6, 36.55], [1.6, 12.11, 35.13], [0.06, 10.6, 33.71], [1.6, 12.11, 32.29], [0.06, 10.63, 30.84], [1.61, 12.18, 29.37], [0.06, 10.71, 28.0], [1.61, 12.14, 26.46], [0.06, 7.58, 36.55], [1.6, 9.09, 35.13], [0.06, 7.58, 33.71], [1.6, 9.09, 32.29], [0.06, 7.58, 30.81], [1.59, 9.1, 29.4], [0.04, 7.56, 27.93], [1.56, 9.29, 26.62], [0.06, 4.57, 36.55], [1.6, 6.07, 35.13], [0.06, 4.57, 33.71], [1.6, 6.07, 32.29], [0.06, 4.54, 30.78], [1.59, 6.04, 29.36], [0.06, 4.55, 27.81], [1.57, 6.09, 26.51], [0.06, 1.55, 36.55], [1.6, 3.06, 35.13], [0.06, 1.55, 33.71], [1.6, 3.06, 32.29], [0.07, 1.55, 30.74], [1.61, 3.03, 29.24], [0.09, 1.52, 27.62], [1.62, 3.08, 26.19], [0.06, 13.62, 36.55], [1.6, 15.13, 35.13], [0.06, 13.62, 33.71], [1.6, 15.13, 32.29], [0.07, 13.65, 30.78], [1.62, 15.14, 29.22], [0.09, 13.65, 27.76], [1.91, 14.96, 25.71]], "largest_force_eV_per_A": 0.142}, "notes_on_the_results": {"warnings": ["Alone, the slab of SiC has states deep in its gap, as a face that isn't fully reconstructed does. Its bare levels, the dipole and the work may therefore be far from a real surface's, and so may the line-up where the crystals hardly bond."]}, "run_times": ["structure search with the learned potential PET-MAD and D3 (124 atoms): 342 s on 16 vCPUs (AMD EPYC).", "r²SCAN+rVV10 potentials and edges of a bulk crystal in our DFT code (12 atoms): 10 s on 16 vCPUs (AMD EPYC).", "HSE06 band edges of a bulk crystal in our DFT code (12 atoms): 13 s on 16 vCPUs (Intel Xeon).", "r²SCAN+rVV10 relaxation of a slab in our DFT code, 10 runs (40 to 124 atoms): 68 to 3,970 s each on 16 vCPUs (AMD EPYC, Intel Xeon).", "r²SCAN+rVV10 single point of a slab in our DFT code, 7 runs (40 to 124 atoms): 31 to 780 s each on 16 vCPUs (AMD EPYC, Intel Xeon)."]}